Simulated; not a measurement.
{"formula": "Ca3Ge2P4", "space_group": "P2_1/c", "property": "Seebeck coefficient against doping and temperature", "of": {"carriers": "electrons"}, "method": {"name": "Boltzmann equation at a constant relaxation time, on r²SCAN's bands with spin–orbit coupling", "program": "The DFT code and BoltzTraP2 26.3.1", "known_error": "In our tests on 18 doped crystals with gaps under 1 eV in r²SCAN, it missed 76 measured coefficients by 24 μV/K in the median, and nine in ten by under 100. Our checks add no k-points between the lines that a note describes, so a value can occasionally be off by several times what they show, above all where many bands cross near an edge, as in a supercell."}, "notes": ["Each mass is that of one parabolic band with as many electrons and the same conductivity or Seebeck coefficient. Those are of the electrons alone, and count the undoped crystal's own among them.", "The values without an axis are for grains of all orientations side by side. In so low a symmetry the axes are the conductivity's principal ones, which are found anew at each doping and temperature.", "While one sign of carrier conducts, the coefficient depends on how the relaxation time changes with energy, and not on its length. The second set of values has scattering in proportion to the density of states, which in doped crystals missed measurements by more, nearly always falling short, and sometimes had the wrong sign.", "Doping only moves the Fermi level in the static crystal's bands, which is crude at 10²¹ per cm³. Phonon drag and polarons are left out, and whether the crystal can be so doped or so heated isn't calculated."], "caution": "Some of these results are doubtful; see the notes after them.", "values": {"net_doping_per_cm3": [1e+18, 1e+19, 1e+20, 1e+21], "seebeck_coefficient_microvolt_per_K": {"300 K": [-521, -325, -148, -39], "600 K": [-619, -422, -231, -70], "900 K": [-615, -470, -276, -94]}, "seebeck_coefficient_with_scattering_by_density_of_states_microvolt_per_K": {"300 K": [-473, -276, -100, -28], "600 K": [-563, -366, -180, -50], "900 K": [-512, -420, -229, -66]}, "seebeck_coefficient_by_axis_microvolt_per_K": {"best conducting": {"300 K": [-516, -320, -146, -39], "600 K": [-622, -425, -237, -72], "900 K": [-641, -477, -282, -98]}, "second": {"300 K": [-530, -334, -151, -34], "600 K": [-608, -410, -214, -63], "900 K": [-598, -451, -256, -86]}, "third": {"300 K": [-518, -321, -146, null], "600 K": [-633, -436, -249, null], "900 K": [-550, -484, -290, null]}}, "conductivity_over_relaxation_time_1e18_per_ohm_m_s": {"300 K": [0.046, 0.46, 4.5, 42], "600 K": [0.044, 0.44, 4.4, 40], "900 K": [0.046, 0.42, 4.2, 37]}, "conductivity_over_relaxation_time_by_axis_1e18_per_ohm_m_s": {"best conducting": {"300 K": [0.076, 0.76, 7.3, 74], "600 K": [0.072, 0.72, 7.2, 71], "900 K": [0.076, 0.71, 7.0, 67]}, "second": {"300 K": [0.045, 0.45, 4.6, 30], "600 K": [0.044, 0.44, 4.2, 30], "900 K": [0.042, 0.39, 3.7, 28]}, "third": {"300 K": [0.017, 0.17, 1.6, null], "600 K": [0.016, 0.16, 1.7, null], "900 K": [0.019, 0.17, 1.7, null]}}, "undoped_seebeck_coefficient_microvolt_per_K": {"600 K": -136, "900 K": -162}, "undoped_seebeck_coefficient_with_scattering_by_density_of_states_microvolt_per_K": {"600 K": 289, "900 K": 129}, "undoped_seebeck_coefficient_by_axis_microvolt_per_K": {"best conducting": {"600 K": -355, "900 K": -345}, "second": {"600 K": -266, "900 K": -156}, "third": {"600 K": 421, "900 K": null}}, "undoped_conductivity_over_relaxation_time_1e18_per_ohm_m_s": {"600 K": 0.00037, "900 K": 0.016}, "undoped_conductivity_over_relaxation_time_by_axis_1e18_per_ohm_m_s": {"best conducting": {"600 K": 0.00051, "900 K": 0.023}, "second": {"600 K": 0.00032, "900 K": 0.015}, "third": {"600 K": 0.00028, "900 K": 0.012}}, "undoped_carriers_of_each_sign_per_cm3": {"600 K": 4600000000000000.0, "900 K": 2.3e+17}, "fermi_level_above_the_conduction_band_bottom_eV": {"300 K": [-0.09, -0.03, 0.05, 0.26], "600 K": [-0.24, -0.12, 0.01, 0.25], "900 K": [-0.41, -0.23, -0.04, 0.23]}, "conductivity_mass_in_electron_masses": {"300 K": [0.61, 0.61, 0.63, 0.68], "600 K": [0.64, 0.64, 0.65, 0.71], "900 K": [0.67, 0.67, 0.68, 0.75]}, "seebeck_mass_in_electron_masses": {"300 K": [1.2, 1.2, 1.3, 1.3], "600 K": [1.3, 1.3, 1.3, 1.2], "900 K": [1.3, 1.3, 1.3, 1.1]}, "highest_power_factor_over_relaxation_time_1e10_W_per_m_K2_s": {"300 K": 11, "600 K": 29, "900 K": 43}, "doping_at_that_power_factor_per_cm3": {"300 K": 3e+20, "600 K": 3e+20, "900 K": 4e+20}, "seebeck_coefficient_at_that_power_factor_microvolt_per_K": {"300 K": -96, "600 K": -141, "900 K": -161}, "with_a_coefficient_of_at_least_100_microvolt_per_K": {"highest_power_factor_over_relaxation_time_1e10_W_per_m_K2_s": {"300 K": 11}, "doping_at_that_power_factor_per_cm3": {"300 K": 2e+20}, "seebeck_coefficient_at_that_power_factor_microvolt_per_K": {"300 K": -102}}, "gap_of_these_bands_eV": 1.0}, "structure": {"cell": {"a": 7.127, "b": 17.474, "c": 7.056, "beta": 111.73}, "sites": [["Ca", "4e", 0.2157, 0.1831, 0.0117], ["Ca", "4e", 0.2571, 0.0607, 0.5115], ["Ca", "4e", 0.2622, 0.5596, 0.5043], ["Ge", "4e", 0.2092, 0.6259, 0.0303], ["Ge", "4e", 0.3187, 0.742, 0.9158], ["P", "4e", 0.0049, 0.5592, 0.7502], ["P", "4e", 0.0367, 0.6852, 0.224], ["P", "4e", 0.4905, 0.1974, 0.7731], ["P", "4e", 0.4998, 0.5661, 0.2448]], "relaxed_in": "r²SCAN", "starting_structure": "a measured one from the Crystallography Open Database"}, "ground_state": {"method": "r²SCAN", "program": "dft", "energy_above_hull_meV_per_atom": 0, "magnetic_order": "none"}, "notes_on_the_results": {"notes": ["The undoped crystal's own electrons and holes change the coefficient by 10 μV/K or more up to 10¹⁸ per cm³ at 900 K, and the second set's often at heavier doping and lower temperature too. Those values hang on the gap, and on giving electrons and holes the same relaxation time. r²SCAN usually makes a gap too narrow. HSE06 gives these bands a gap of 1.37 eV.", "The bands have a gap of 1.00 eV, against a gap of 1.00 eV without spin–orbit coupling.", "The sums count the calculated bands' states within 1.2 eV of the band edges, with BoltzTraP2's limit on the Fermi function's argument (fd._FD_XMAX) set to 60. For the second set, our script finds the mean squared velocity at each energy in bins of 0.005 meV, on up to eight randomly shifted k-meshes.", "BoltzTraP2 interpolated the bands from 837 k-points that symmetry leaves distinct, and misses further points near the edges by about 2 meV. The crystal's lattice planes lie up to 17.5 Å apart, so each k-point near a band edge was put on a line of 16 across the zone, at right angles to those planes. As a check, the sums were repeated with lines of half as many, and with a Fourier series that is smoother from one line to the next, each time with other random shifts. That changes the given tables of Seebeck coefficients and conductivities by 5% or less, with a coefficient's size taken as at least 86 μV/K and at most 500. Any that it changes by over 5%, or doesn't give, is null, as is an axis's coefficient wherever its conductivity is. So is any mass or power factor that rests on one, or itself changes by over 10%, or whose best doping isn't settled.", "The undoped values hang on the gap, and the coefficient above all on the assumption that electrons and holes have the same relaxation time. At 600 and 900 K the two sets disagree even in its sign, so the bands alone don't settle it. At 600 K they hold only for a perfect crystal, since a real one's defects can outnumber so few carriers. At 300 K so few carriers cross the gap that they aren't given.", "The highest power factor is sought among the dopings of 10¹⁷ to 10²¹ per cm³ that give the coefficient the carriers' own sign, and leave the Fermi level within 0.5 eV of the gap. At 300 K its coefficient is under 100 μV/K in size, so the carriers' own conduction of heat would leave a poor thermoelectric.", "The remaining notes are on the crystal's structure and ground state.", "At its size, the gap in r²SCAN is typically 20 to 40% too narrow, by our tests, and can be under half the real one."]}, "run_times": {"this_property": ["r²SCAN+SOC single point with band energies, 4 runs (36 atoms, 12 k-points): from 2.1 min (bands at 24 k-points) to 5.0 min (bands at 109 k-points) on 16 vCPUs (Intel Xeon), summing to 16 min.", "r²SCAN+SOC single point with band energies, 5 runs (36 atoms, 12 k-points): from 4.1 min to 6.3 min (both of those: bands at 109 k-points) on 16 vCPUs (Intel Xeon), summing to 26 min.", "BoltzTraP2, band interpolation and Boltzmann transport, 3 runs (36 atoms, 25 bands): from 15 s (434 irreducible k-points) to 44 s (837 irreducible k-points) on 4 vCPUs (AMD EPYC), summing to 90 s.", "Together these used 11 vCPU-hours."]}}